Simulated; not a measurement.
{"formula": "Rb2BeO2", "space_group": "C2/m", "property": "orbital make-up of the electronic states", "method": {"name": "r²SCAN, with Löwdin's projections of the states", "program": "our DFT code", "known_error": "In our tests on 61 crystals, our DFT code and VASP agreed within 0.05 eV on a centre and 1 point on a share nine times in ten, but another choice of orbitals often changes a share by 10 to 60% of itself, and typically moves a centre by 0.1 eV, or by 0.3 for an early metal's d and 0.7 for a metal's p."}, "notes": ["Our DFT code projects the states on free atoms' orbitals, made orthogonal by Löwdin's method, and our own script averages over energy, so counts and shares are approximate.", "A shell's centre is the mean energy of the middle 80% of its filled states, over all its element's atoms, and its marks are the means around their 10% and 90% points. Its count includes its share of the bonds, so a formally empty shell has one too.", "What a shell has below the lowest energy that is counted, as in the 2s bands of N, O and F, is left out, so its count can be short.", "Energies are from the valence-band top, and states are counted down to −12 eV, or −17 for Rb 4p. A shell may have gaps between its marks, so its centre is a mean and needn't be a level. Weight in a distant band can pull a mark far out, and the centre too.", "The shares of the highest filled and the lowest empty state are means over any states that are degenerate with them. Those within 0.3 eV can differ, since a flatter band nearby can outweigh that state.", "These states are calculated without spin–orbit coupling, which would split Rb 4p.", "The remaining notes are on the crystal's structure and ground state.", "The gap in r²SCAN is typically 20 to 30% too narrow, by our tests."], "caution": "Some of these results are doubtful; see the notes after them.", "structure": {"cell": {"a": 11.849, "b": 5.505, "c": 8.414, "beta": 133.51}, "sites": [["Rb", "4i", 0.1226, 0, 0.4498], ["Rb", "4i", 0.279, 0, 0.1856], ["Be", "4i", 0.4705, 0, 0.8543], ["O", "4i", 0.3618, 0, 0.9046], ["O", "4i", 0.4227, 0, 0.6369]], "relaxed_in": "r²SCAN", "starting_structure": "a calculated one from the Open Quantum Materials Database"}, "values": {"filled_shells": {"Rb 4p": {"electrons_per_atom": 5.9, "centre_eV": -10.3, "lower_mark_eV": -10.8, "upper_mark_eV": -9.9}, "O 2p": {"electrons_per_atom": 5.2, "centre_eV": -1.39, "lower_mark_eV": -3.1, "upper_mark_eV": -0.2}}, "shares_within_0.3_eV_of_the_valence_band_top_percent": {"O 2p": 94, "the rest": 6}, "shares_within_0.3_eV_of_the_conduction_band_bottom_percent": {"O 2p": 2, "the rest": 98}, "shares_of_the_highest_filled_state_percent": {"O 2p": 94, "the rest": 6}, "shares_of_the_lowest_empty_state_percent": {"the rest": 100}}, "ground_state": {"method": "r²SCAN", "program": "our DFT code", "energy_above_hull_meV_per_atom": 13, "magnetic_order": "none"}, "notes_on_the_results": {"notes": ["The highest energy at which Rb 4p holds most of the states is −9.83 eV, and the next band begins 6.20 eV above that.", "The rest of the states lies in shells that aren't named, such as most elements' outer s, or in no orbital, as between the atoms. At the conduction-band bottom it is so large that the named shells are a poor description. Most metals' empty p shells aren't projected on, so their neighbours' counts and shares take in part of that weight.", "The remaining notes are on the crystal's structure and ground state.", "The crystal lies 13 meV per atom above another structure of this formula, one built by analogy with a form of K₂BeO₂, in space group P2_1/c."]}, "run_times": {"this_property": ["Our DFT code, r²SCAN single point with density of states (10 atoms, 6×6×6 k-mesh, 12×12×12 k-mesh for the density of states): 51 s on 16 vCPUs (Intel Xeon)."]}}